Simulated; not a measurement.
{"formula": "Ra2PoF8", "space_group": "Imm2", "property": "relaxed structure and formation energy", "method": {"name": "r²SCAN", "program": "our DFT code", "known_error": "On oxides and halides in our tests, it missed measured formation enthalpies by 0.07 eV per atom and volumes by 1% on average."}, "notes": ["The values with spin–orbit coupling rest on a further run, with no atom moved. All the others leave it out. In our tests on six compounds, our DFT code and VASP differed by 0.01 eV per atom on average in the coupling's effect on the formation energy.", "The hull is built from a list of measured and predicted phases of these elements, in the same method. Most of those were relaxed by a learned potential and then loosely by DFT, which in a few left the potential's cell as it was.", "Without spin–orbit coupling, which lowers free atoms of Tl, Pb, Bi and Po, the cohesive energy is too high.", "The density takes Po's mass number as 209.", "A label such as F1 counts that element's sites, in the structure's order.", "The formation energy is relative to bcc Ra, simple cubic Po and F₂ molecules.", "Nearly all the compounds of Po and Ra from which the hull is built are copies of like elements' compounds, so a missing competing phase is likelier than usual.", "Polonium and radium have no stable isotopes, so this crystal is radioactive.", "Without spin–orbit coupling, the gap in r²SCAN of a compound of Pb, Bi or Po can be far wider than the real one, as it is in PbTe and Bi₂Te₃.", "With spin–orbit coupling a gap in r²SCAN is usually too narrow, so it needn't be nearer the real one than the gap without."], "structure": {"cell": {"a": 6.073, "b": 12.358, "c": 4.729}, "sites": [["Ra", "4d", 0, 0.3167, 0], ["Po", "2a", 0, 0, 0.1881], ["F", "4c", 0.2582, 0, 0.4897], ["F", "4d", 0, 0.1649, 0.4363], ["F", "8e", 0.2446, 0.1211, 0.9965]], "relaxed_in": "r²SCAN", "before_relaxation": {"source": "a guess, made by putting other elements into another crystal's structure, with its cell estimated from like compounds, by learned potentials and a fit to DFT's volumes", "space_group": "Cm", "cell": {"a": 7.147, "b": 15.084, "c": 4.552, "beta": 129.39}, "sites": [["Ra", "4b", 0, 0.1725, 0], ["Po", "2a", 0.4958, 0, 0.0366], ["F", "2a", 0.2417, 0, 0.1571], ["F", "2a", 0.7024, 0, 0.6489], ["F", "4b", 0.2762, 0.398, 0.2693], ["F", "4b", 0.2884, 0.1256, 0.7886], ["F", "4b", 0.494, 0.221, 0.493]]}}, "values": {"formation_energy_eV_per_atom": -3.347, "energy_above_hull_meV_per_atom": 2, "cohesive_energy_eV_per_atom": 4.45, "band_gap_eV": 5.46, "gap_is_direct": false, "least_direct_gap_eV": 5.66, "density_g_per_cm3": 7.61, "volume_Å3_per_atom": 16.13, "magnetic_order": "none", "formation_energy_with_spin_orbit_eV_per_atom": -3.268, "band_gap_with_spin_orbit_eV": 4.24, "least_direct_gap_with_spin_orbit_eV": 4.29, "dimensions_of_bonding": 3, "is_polar": true, "nearest_neighbours_Å": {"Po–F": 2.12, "Ra–F": 2.7}, "neighbours": {"Ra": "12 F at 2.70 to 3.26 Å [RaF₁₂ anticuboctahedron]", "Po": "8 F (2 at 2.12, 4 at 2.29 and 2 at 2.35 Å)", "F1": "1 Po at 2.12 Å and 2 Ra at 2.70 Å", "F2": "1 Po at 2.35 Å and 4 Ra (1 at 2.79, 2 at 3.06 and 1 at 3.26 Å)", "F3": "1 Po at 2.29 Å and 3 Ra (1 at 2.84, 1 at 2.92 and 1 at 2.94 Å)"}, "lowest_mixture_of_other_formulas": [{"formula": "RaPoF6", "space_group": "P-1", "share_of_atoms": 0.727, "formation_energy_eV_per_atom": -3.078, "structure_is_by_analogy": true}, {"formula": "RaF2", "space_group": "Fm-3m", "share_of_atoms": 0.273, "formation_energy_eV_per_atom": -4.072}], "energy_above_that_mixture_meV_per_atom": 2}, "notes_on_the_results": {"notes": ["DFT reaches this structure both by itself and after a learned potential has taken the relaxation's first steps. No distortion of lower symmetry was looked for, except any that an order of spins or orbitals brings, so the crystal may be unstable against one.", "The crystal's relaxation began in space group Cm with 11 atoms in the primitive cell, and ended within 0.03 Å of the higher symmetry of space group Imm2.", "Through its 12 F, Ra shares faces with 6 Ra and 3 Po, an edge with 1 Ra, and corners with 2 Ra and 3 Po. Through its 8 F, Po shares faces with 6 Ra, and corners with 6 Ra.", "Another structure of this formula, one built by analogy with a form of Ba₂PbF₈, in space group Imm2 too but with its atoms arranged differently, lies 10 meV per atom above the crystal.", "No moments survive from a start with parallel spins.", "The band gap is indirect, from a point near k = (0.33, 1, 0) to a point near k = (0, 0.97, 0.43). The least direct gap lies at a point near k = (0, 1, 0.34). Here k is in the reciprocal axes of the conventional cell."]}, "run_times": {"relaxation_and_ground_state": ["The learned potential PET-MAD, first guess at the structure, which DFT may not use (11 atoms): 10 s on 4 vCPUs (AMD EPYC).", "Our DFT code, r²SCAN single point, 3 runs (11 atoms): from 29 s (45 k-points) to 3.0 min (48 k-points, spin-polarised) on 4 vCPUs (Intel Xeon), summing to 4.8 min.", "Our DFT code, r²SCAN relaxation, unconverged, 2 runs (11 atoms, 30 steps): 9.2 min (48 k-points) and 14 min (54 k-points) on 4 vCPUs (Intel Xeon).", "Our DFT code, r²SCAN relaxation, 4 runs (11 atoms): from 56 s (48 k-points, 3 steps) to 4.3 min (36 k-points, 14 steps) on 4 vCPUs (Intel Xeon), summing to 10 min.", "Our DFT code, r²SCAN relaxation (11 atoms, 216 k-points, 2 steps): 43 s on 16 vCPUs (Intel Xeon).", "Our DFT code, r²SCAN single point with band energies (11 atoms, 48 k-points, bands at 124 k-points): 25 s on 16 vCPUs (Intel Xeon).", "Our DFT code, r²SCAN single point with band energies, 2 runs (11 atoms, 48 k-points): 53 s (bands at 46 k-points) and 54 s (bands at 45 k-points) on 4 vCPUs (Intel Xeon).", "Our DFT code, r²SCAN+SOC single point with band energies, 2 runs (11 atoms, 45 k-points): 52 s (bands at 12 k-points) and 2.8 min (with a search for the band edges over many further k-points) on 16 vCPUs (Intel Xeon).", "Together these used 3.9 vCPU-hours."]}}